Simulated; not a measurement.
{"formula": "Pd6Au2Ga", "space_group": "P4_2/mnm", "property": "Mössbauer parameters", "of": {"nucleus": "197Au"}, "method": {"name": "r²SCAN", "program": "dft", "known_error": "Those of linear gold(I) were 11 to 38% too small, and those of square-planar gold(III) up to 1.9 mm/s off, most of all where the measured one is near zero."}, "notes": ["Spin–orbit coupling is left out, which can move the gradients at and beside Au. In our tests it moved some heavy elements' by next to nothing, and Bi's in Bi₂Se₃ by over half."], "values": {"sites": {"Au": {"isomer_shift_mm_per_s": null, "quadrupole_splitting_mm_per_s": -0.52, "Vzz_1e21_V_per_m2": -4.81, "asymmetry": 0.27, "Vzz_axis": "at right angles to c"}}}, "structure": {"cell": {"a": 8.21, "c": 4.124}, "sites": [["Pd", "4f", 0.3655, 0.3655, 0], ["Pd", "8i", 0.0228, 0.3299, 0], ["Au", "4g", 0.305, 0.695, 0], ["Ga", "2a", 0, 0, 0]], "relaxed_in": "r²SCAN", "starting_structure": "a calculated one from the Alexandria database"}, "ground_state": {"method": "r²SCAN", "program": "dft", "energy_above_hull_meV_per_atom": 36, "magnetic_order": "none"}, "notes_on_the_results": {"notes": ["The parameters are for atoms at rest. Velocities are for the γ ray of 77.3 keV. The splitting has the sign of eQVzz, for the ground level's tabulated quadrupole moment Q of +547 mb (Stone, IAEA, INDC(NDS)-0833, 2021).", "At Au the isomer shift comes out as +1.32 mm/s.", "By Löwdin's projections in the DFT code, Au's d orbitals hold 9.70 electrons, and dxy + dx²−y² − (dxz + dyz)/2 − dz² is −0.01, with z along the axis of Vzz. These counts move charge from anions to cations, so they compare only between sites with like neighbours, and to about 0.03 electron. A positive imbalance makes Vzz more positive, but uneven p orbitals, which aren't counted, often outweigh it.", "The isomer shift is against a source in Pt, from the density at the nucleus by a straight line that is fitted to the measured shifts of 12 sites. It misses those by nearly a fifth of their range, so the shift isn't given as a value."]}, "run_times": {"this_property": ["r²SCAN single point with electric field gradients (18 atoms, 640 k-points): 3.5 min on 4 vCPUs (Intel Xeon).", "r²SCAN single point with electric field gradients on a coarser k-mesh as a check (18 atoms, 350 k-points): 40 s on 4 vCPUs (Intel Xeon).", "r²SCAN single point (18 atoms, 350 k-points): 25 s on 16 vCPUs (Intel Xeon).", "Together these used 23 vCPU-minutes."]}}